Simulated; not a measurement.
{"formula": "Y(SeO4)F", "space_group": "C2/m", "property": "pair of antisites", "of": {"defect": "F and O on each other's sites", "charge": 0}, "method": {"name": "r²SCAN supercell, relaxed in a fixed cell", "program": "dft", "known_error": "It wasn't checked against measurement; in our tests larger cells changed it by up to 0.52 eV, and may change it by more where the two atoms aren't neighbours or leave their sites."}, "notes": ["Two nearby atoms of unlike elements, from among F and O, were exchanged in a supercell of 112 atoms that repeats every 12.0 Å, and all atoms were relaxed in the fixed cell.", "Only the neutral defect was calculated, though in a crystal with a gap a charged one may cost less.", "An element's sites are numbered in the order in which the structure lists them.", "The remaining notes are on the crystal's structure and ground state.", "The gap in r²SCAN is typically 20 to 30% too narrow, by our tests."], "values": {"energy_to_exchange_two_nearby_atoms_eV": 3.58}, "structure": {"cell": {"a": 9.065, "b": 7.114, "c": 6.657, "beta": 106.1}, "sites": [["Y", "4i", 0.2053, 0, 0.1199], ["Se", "4i", 0.35, 0, 0.7188], ["O", "4i", 0.2392, 0, 0.4824], ["O", "4i", 0.469, 0, 0.2686], ["O", "8j", 0.1922, 0.3228, 0.1438], ["F", "4i", 0.0226, 0, 0.8258]], "relaxed_in": "r²SCAN", "starting_structure": "a calculated one from the Alexandria database"}, "ground_state": {"method": "r²SCAN", "program": "dft", "energy_above_hull_meV_per_atom": 0, "magnetic_order": "none"}, "notes_on_the_results": {"notes": ["The cheapest pair is F–O1 (2.67 Å), whose exchange takes 3.58 eV.", "The mean distance to the atoms that were nearest to each site goes from 2.19 to 2.03 Å with O on F's site (2 Y) and from 1.62 to 1.72 Å with F on O1's site (1 Se).", "The crystal's gap in r²SCAN is 5.06 eV, and the swap leaves 2.0 electrons in it, about 1.3 eV above the valence band, and 4.0 electrons in it, about 1.7 eV above the valence band, and 2.0 empty states in it, about 3.9 eV above the valence band.", "A learned potential (PET-OMat) finds the crystal itself ready to distort, which may be its own error, so DFT started from the undistorted crystal. Other minima weren't looked for, and one may be lower. Also relaxed: F–O3 (2.83 Å), 0.06 eV higher; F–O2 (3.62 Å), 0.12 eV higher; F–O3 (3.05 Å), 0.16 eV higher; F–O3 (3.21 Å), 0.17 eV higher. The relaxation kept any symmetry that the pair has, which may be all that stops its atoms from going back."]}, "run_times": {"this_property": ["The learned potential PET-OMat, relaxations of a supercell with an antisite pair (112 atoms, 5 defect positions): 3.5 min on 16 vCPUs (AMD EPYC).", "r²SCAN relaxation in a fixed cell, 6 runs (112 atoms, 4 k-points): from 30 s (6 steps) to 94 s (8 steps) on 16 vCPUs (AMD EPYC), summing to 6.5 min.", "r²SCAN single point, 13 runs (112 atoms): from 36 s to 66 s (both of those: 4 k-points, spin-polarised) on 16 vCPUs (AMD EPYC), summing to 11 min.", "r²SCAN single point, 2 runs (14 atoms): 8 s (32 k-points) and 12 s (96 k-points) on 4 vCPUs (AMD EPYC).", "Together these used 5.7 vCPU-hours.", "Its runs, timed or not, include those on the perfect crystal."]}}